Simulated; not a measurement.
{"formula": "C14H18MgO6", "space_group": "P2_1/c", "property": "spin–orbit splittings at the band edges", "method": {"name": "r²SCAN with spin–orbit coupling", "program": "dft", "known_error": "In our tests on 11 semiconductors with no atom heavier than tellurium, r²SCAN's split-off energies were typically 5% under the measured ones (in Carrier and Wei, arXiv:cond-mat/0403409), while its gaps are usually too narrow, and its spin splittings have had only one test against measurement (Sakano et al., arXiv:1205.3005)."}, "notes": ["The bands, and so the gap, were made self-consistent with spin–orbit coupling, with no atom moved.", "The crystal has an inversion, which with time reversal keeps every level twofold, so no band's spins are split.", "Coordinates of k are in the reciprocal axes of the conventional cell.", "The remaining notes are on the crystal's structure and ground state.", "The gap in r²SCAN+rVV10 is typically 20 to 30% too narrow, by our tests."], "caution": "The crystal's structure or ground state is in some doubt; see the notes after the results.", "structure": {"cell": {"a": 7.63, "b": 12.396, "c": 7.253, "beta": 101.64}, "sites": [["Mg", "2a", 0, 0, 0], ["H", "4e", 0.1284, 0.3018, 1.1271], ["H", "4e", 0.3002, 0.12, 0.5553], ["H", "4e", 0.2502, 0.2535, 0.469], ["H", "4e", 0.3098, 0.5938, 0.8124], ["H", "4e", 0.4147, 0.657, 0.6473], ["H", "4e", 0.4518, -0.02, 0.6639], ["H", "4e", 0.4701, 0.6613, 0.1657], ["H", "4e", 0.4173, 0.7209, 0.866], ["H", "4e", 0.4605, 0.0842, 0.1238], ["C", "4e", 0.0659, 0.1315, 0.3457], ["C", "4e", 0.1191, 0.6677, 0.2005], ["C", "4e", 0.1579, 0.7213, 0.6709], ["C", "4e", 0.1936, 0.1785, 0.511], ["C", "4e", 0.2532, 0.5903, 0.2855], ["C", "4e", 0.337, 0.6722, 0.7561], ["C", "4e", 0.4396, 0.5926, 0.2459], ["O", "4e", 0.0393, 0.6572, 0.5922], ["O", "4e", 0.1248, 0.0582, 0.2572], ["O", "4e", 0.2199, 0.5112, 0.3801]], "relaxed_in": "r²SCAN+rVV10", "starting_structure": "a measured one from the Crystallography Open Database"}, "values": {"r²SCAN_gap_without_the_coupling_eV": 3.46, "r²SCAN_gap_with_the_coupling_eV": 3.46, "valence_top_at": "Γ", "conduction_bottom_at": "near k = (0.2, 0.01, 0.23)", "valence_spin_splitting_meV": 0, "valence_spin_splitting_coefficient_α_eV_Å": 0, "conduction_spin_splitting_meV": 0, "conduction_spin_splitting_coefficient_α_eV_Å": 0}, "ground_state": {"method": "r²SCAN+rVV10", "program": "dft", "energy_above_hull_meV_per_atom": 167, "magnetic_order": "none"}, "notes_on_the_results": {"notes": ["Without the coupling, neither edge is a threefold level that lies clear of the other bands, so no split-off energy is given.", "The remaining notes are on the crystal's structure and ground state.", "The crystal's relaxation moved far from the starting structure.", "Its volume ends 14% smaller and its cell's c ends 13% shorter than in the measured structure from which it began. The calculation leaves out thermal and zero-point expansion."]}, "run_times": {"this_property": ["r²SCAN single point, 2 runs (78 atoms): 11 s (20 k-points) and 17 s (60 k-points) on 16 vCPUs (AMD EPYC).", "r²SCAN single point with band energies, 3 runs (78 atoms, 20 k-points): from 12 s (bands at 10 k-points) to 25 s (bands at 69 k-points) on 16 vCPUs (AMD EPYC), summing to 51 s.", "r²SCAN+SOC single point with band energies (78 atoms, 20 k-points, with a search for the band edges over many further k-points): 42 s on 16 vCPUs (AMD EPYC).", "Together these used 32 vCPU-minutes."]}}